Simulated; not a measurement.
{"formula": "VCo3", "space_group": "Pm-3m", "property": "phonon-limited electrical resistivity", "method": {"name": "An attempt at harmonic phonons and their coupling to each spin's electrons by linear response in PBEsol, without spin–orbit coupling", "program": "dft", "known_error": "It leaves out magnons and disorder of the spins, and in our tests it gave 0.24 to 0.79 times the measured resistivities of seven magnets that are ordered at 300 K, and Fe's current a polarisation of 21%, against 77% measured in a film (arXiv:2412.20531)."}, "notes": ["It's in PBEsol since we don't run r²SCAN's linear response on magnets.", "The remaining notes are on the crystal's structure and ground state.", "r²SCAN puts the magnetic metals Cr, Fe and Co too low in energy beside many of their compounds, so one that has been made can seem unstable, most of all where that element is among its competing phases.", "r²SCAN can give a metal moments that are too large, or that the real one lacks, and can choose the wrong order."], "caution": "The crystal's structure or ground state is in some doubt; see the notes after the results.", "values": {"resistivity_300K_microohm_cm": null}, "structure": {"cell": {"a": 3.512}, "sites": [["V", "1a", 0, 0, 0], ["Co", "3c", 0, 0.5, 0.5]], "relaxed_in": "r²SCAN", "starting_structure": "a calculated one from the Open Quantum Materials Database"}, "ground_state": {"method": "r²SCAN", "program": "dft", "energy_above_hull_meV_per_atom": 42, "magnetic_order": "ferrimagnetic"}, "notes_on_the_results": {"notes": ["No value is given. PBEsol loses its moments, so the response would be of another state than the ground state's. Either state may be the real one.", "The remaining notes are on the crystal's structure and ground state.", "Another structure of this formula, one from the Materials Project in space group P6_3/mmc, lies 7 meV per atom below the crystal."]}, "run_times": {"this_property": ["PBEsol single point (4 atoms, 256 k-points, spin-polarised): 7 s on 4 vCPUs (AMD EPYC).", "PBEsol relaxation, 3 runs (4 atoms): from 7 s (864 k-points, 6 steps) to 14 s (5,324 k-points, spin-polarised, 2 steps) on 4 vCPUs (AMD EPYC), summing to 32 s.", "Together these used 2.6 vCPU-minutes."]}}